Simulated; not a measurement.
{"formula": "Sr14Nb6O29", "space_group": "P1", "property": "orbital make-up of the electronic states", "method": {"name": "r²SCAN, with Löwdin's projections of the states", "program": "our DFT code", "known_error": "In our tests on 61 crystals, our DFT code and VASP agreed within 0.05 eV on a centre and 1 point on a share nine times in ten, but another choice of orbitals often changes a share by 10 to 60% of itself, and typically moves a centre by 0.1 eV, or by 0.3 for an early metal's d and 0.7 for a metal's p."}, "notes": ["Our DFT code projects the states on free atoms' orbitals, made orthogonal by Löwdin's method, and our own script averages over energy, so counts and shares are approximate.", "A shell's centre is the mean energy of the middle 80% of its filled states, over all its element's atoms, and its marks are the means around their 10% and 90% points. Its count includes its share of the bonds, so a formally empty shell has one too.", "What a shell has below the lowest energy that is counted, as in the 2s bands of N, O and F, is left out, so its count can be short.", "Energies are from the valence-band top, and states are counted down to −12 eV. A shell may have gaps between its marks, so its centre is a mean and needn't be a level. Weight in a distant band can pull a mark far out, and the centre too.", "The shares of the highest filled and the lowest empty state are means over any states that are degenerate with them. Those within 0.3 eV can differ, since a flatter band nearby can outweigh that state.", "The rest of the states lies in shells that aren't named, such as most elements' outer s, or in no orbital, as between the atoms. Most metals' empty p shells aren't projected on, so their neighbours' counts and shares take in part of that weight.", "The empty d shell of Sr is projected on for the shares, and not for the counts.", "The d shell of Sr is wide enough to take in part of the neighbours' states, so its weight in the filled states can be too high.", "The remaining notes are on the crystal's structure and ground state.", "In a wide-gap oxide of Ti, V, Nb, Ta, Mo or W, the gap in r²SCAN is typically 0 to 15% below the measured edge of absorption, by our tests."], "caution": "The crystal's structure or ground state is in some doubt; see the notes after the results.", "structure": {"cell": {"a": 6.013, "b": 6.001, "c": 24.527, "alpha": 87.3, "beta": 85.2, "gamma": 60.52}, "sites": [["Sr", "1a", 0, 0, 0], ["Sr", "1a", 0.0072, 0.0224, 0.8576], ["Sr", "1a", 0.1555, 1.0636, 0.5353], ["Sr", "1a", 0.2407, 1.0328, 0.3918], ["Sr", "1a", 0.3579, 0.348, 0.7596], ["Sr", "1a", 0.3349, 0.3564, 0.0257], ["Sr", "1a", 0.4938, 0.3772, 0.6133], ["Sr", "1a", 0.5151, 0.3961, 0.4709], ["Sr", "1a", 0.6158, 0.8836, 0.2366], ["Sr", "1a", 0.7125, 0.6611, 0.7815], ["Sr", "1a", 0.658, 0.6844, 0.9207], ["Sr", "1a", 0.7956, 0.7424, 0.6363], ["Sr", "1a", 0.927, 0.6932, 0.376], ["Sr", "1a", 1.003, 0.1423, 0.1579], ["Nb", "1a", 0.1595, 0.9606, 0.697], ["Nb", "1a", 0.3346, 0.3474, 0.8919], ["Nb", "1a", 0.363, 0.5188, 0.1893], ["Nb", "1a", 0.6316, 0.6655, 0.0793], ["Nb", "1a", 0.5966, 0.3721, 0.3118], ["Nb", "1a", 0.8448, 0.7229, 0.5046], ["O", "1a", 0.0381, 0.4478, 0.8468], ["O", "1a", 0.0302, 0.7588, 0.2022], ["O", "1a", 0.1015, 0.632, 0.9435], ["O", "1a", 0.0863, 0.4073, 0.4581], ["O", "1a", 0.1397, 0.6373, 0.5509], ["O", "1a", 0.022, 0.1691, 0.7589], ["O", "1a", 0.3903, 0.1067, 0.677], ["O", "1a", 0.2462, 0.1122, 0.9342], ["O", "1a", 0.3084, 0.6517, 0.109], ["O", "1a", 0.3311, 0.2319, 0.1774], ["O", "1a", 0.3658, 0.6709, 0.2682], ["O", "1a", 0.4194, 0.5853, 0.8442], ["O", "1a", 0.3854, 0.562, 0.3737], ["O", "1a", 0.475, 0.6887, 0.0146], ["O", "1a", 0.4886, 0.6318, 0.6965], ["O", "1a", 0.569, 0.0521, 0.8396], ["O", "1a", 0.5704, 0.7949, 0.4551], ["O", "1a", 0.5851, 1.0643, 0.3311], ["O", "1a", 0.6387, 0.2495, 0.9368], ["O", "1a", 0.6025, 1.025, 0.5502], ["O", "1a", 0.6494, 0.6025, 0.1608], ["O", "1a", 0.6724, 0.2544, 0.2334], ["O", "1a", 0.6738, 0.9506, 0.0676], ["O", "1a", 0.7461, 0.5044, 0.5517], ["O", "1a", 0.9374, 0.353, 0.0646], ["O", "1a", 0.9018, 0.3543, 0.3273], ["O", "1a", 1.008, 0.7375, 0.7187], ["O", "1a", 0.9727, 0.0716, 0.6346], ["O", "1a", 0.9404, 0.9518, 0.456]], "relaxed_in": "r²SCAN", "starting_structure": "a calculated one from the Materials Project"}, "values": {"filled_shells": {"Nb 4d": {"electrons_per_atom": 2.6, "centre_eV": -3.34, "lower_mark_eV": -4.2, "upper_mark_eV": -2.4}, "O 2p": {"electrons_per_atom": 5.1, "centre_eV": -1.84, "lower_mark_eV": -3.6, "upper_mark_eV": -0.4}}, "shares_within_0.3_eV_of_the_valence_band_top_percent": {"O 2p": 94, "Sr 4d": 3, "Nb 4d": 1, "the rest": 2}, "shares_within_0.3_eV_of_the_conduction_band_bottom_percent": {"Nb 4d": 64, "O 2p": 17, "Sr 4d": 12, "the rest": 7}, "shares_of_the_highest_filled_state_percent": {"O 2p": 95, "Sr 4d": 2, "the rest": 2}, "shares_of_the_lowest_empty_state_percent": {"Nb 4d": 56, "O 2p": 13, "Sr 4d": 8, "the rest": 22}}, "ground_state": {"method": "r²SCAN", "program": "our DFT code", "energy_above_hull_meV_per_atom": 56, "magnetic_order": "none"}, "notes_on_the_results": {"notes": ["The remaining notes are on the crystal's structure and ground state.", "The crystal's relaxation moved far from the starting structure."]}, "run_times": {"this_property": ["Our DFT code, r²SCAN single point with density of states, 2 runs (49 atoms, 75 k-points, 363-point k-mesh for the density of states): 22 to 23 min each on 16 vCPUs (AMD EPYC).", "Of these, the runs added for the analysis of the shells (methods run: r²SCAN) used 5.8 vCPU-hours.", "Of these, the runs added for the analysis of the band edges (methods run: r²SCAN) used 6.2 vCPU-hours.", "A calculation may also rest on runs that weren't added for it."]}}